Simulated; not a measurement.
{"formula": "Ti3Fe2Ga3", "space_group": "P-62m", "property": "plasma frequency and Fermi velocity", "method": {"name": "r²SCAN", "program": "The DFT code and BoltzTraP2 26.3.1", "known_error": "In our tests on 28 metals, its plasma frequencies missed the measured ones by 13% in the median and were mostly too high, most of all in the magnets Fe and FeSn, at 1.7 and 2.6 times the measured."}, "notes": ["BoltzTraP2 interpolated the bands from 154 irreducible k-points. The sums over the Fermi surface are at 300 K, without spin–orbit coupling. The plasma frequency is Drude's, unscreened. All electrons are taken to have one mean free path λ, which isn't calculated. Correlations that make electrons heavier are left out.", "These are the figures of the magnetic order that is given, and can change much with that order.", "The remaining notes are on the crystal's structure and ground state.", "r²SCAN puts the magnetic metals Cr, Fe and Co too low in energy beside many of their compounds, so one that has been made can seem unstable, most of all where that element is among its competing phases.", "r²SCAN can give a metal moments that are too large, or that the real one lacks, and can choose the wrong order."], "values": {"plasma_frequency_eV": 3.55, "rms_fermi_velocity_1e5_m_per_s": 3.4, "resistivity_times_mean_free_path_1e-16_ohm_m2": 14.5, "lowest_plasma_frequency_eV": 2.63, "highest_plasma_frequency_eV": 4.88, "resistivity_times_mean_free_path_along_best_axis_1e-16_ohm_m2": 8.26, "resistivity_times_mean_free_path_along_worst_axis_1e-16_ohm_m2": 23.5, "spin_polarisation_of_current_percent": 30}, "structure": {"cell": {"a": 6.645, "c": 3.067}, "sites": [["Ti", "3f", 0.4202, 0, 0], ["Fe", "2d", "1/3", "2/3", 0.5], ["Ga", "3g", 0.7652, 0, 0.5]], "relaxed_in": "r²SCAN", "starting_structure": "a calculated one, made by putting other elements into a structure from the Materials Project or the Crystallography Open Database and relaxing it with the learned potential PET-OMat"}, "ground_state": {"method": "r²SCAN", "program": "dft", "energy_above_hull_meV_per_atom": 88, "magnetic_order": "ferrimagnetic"}, "notes_on_the_results": {"notes": ["The plasma frequency is 2.63 eV in the ab plane and 4.88 along c, with a root mean square of 3.55.", "The resistivity times λ is 23.5 × 10⁻¹⁶ Ω m² in the ab plane and 8.26 along c, with a harmonic mean of 14.5.", "The mean plasma frequency is 2.85 eV for the majority spin and 2.10 eV for the minority spin, which add in squares. In these sums the two spins have 0.28 and 0.33 states per eV and atom, with root-mean-square velocities of 4.05 and 2.73 × 10⁵ m/s. With one relaxation time, the current's spin polarisation is 30%, in favour of the majority spin."]}, "run_times": {"this_property": ["r²SCAN single point with band energies, 3 runs (8 atoms, 1,024 k-points, spin-polarised): from 16 s (bands at 64 k-points) to 34 s (bands at 320 k-points) on 16 vCPUs (AMD EPYC), summing to 71 s.", "BoltzTraP2, band interpolation and Boltzmann transport, 2 runs (8 atoms, 13 bands): 7 s (64 irreducible k-points) and 8 s (154 irreducible k-points) on 4 vCPUs (AMD EPYC).", "Together these used 20 vCPU-minutes."]}}